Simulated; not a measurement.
{"formula": "Nb2CoB2", "space_group": "P4/mbm", "property": "plasma frequency and Fermi velocity", "method": {"name": "r²SCAN", "program": "The DFT code and BoltzTraP2 26.3.1", "known_error": "In our tests on 28 metals, its plasma frequencies missed the measured ones by 13% in the median and were mostly too high, most of all in the magnets Fe and FeSn, at 1.7 and 2.6 times the measured."}, "notes": ["BoltzTraP2 interpolated the bands from 441 irreducible k-points. The sums over the Fermi surface are at 300 K, without spin–orbit coupling. The plasma frequency is Drude's, unscreened. All electrons are taken to have one mean free path λ, which isn't calculated. Correlations that make electrons heavier are left out.", "These are the figures of the magnetic order that is given, and can change much with that order.", "The remaining notes are on the crystal's structure and ground state.", "r²SCAN puts the magnetic metals Cr, Fe and Co too low in energy beside many of their compounds, so one that has been made can seem unstable, most of all where that element is among its competing phases.", "r²SCAN can give a metal moments that are too large, or that the real one lacks, and can choose the wrong order."], "structure": {"cell": {"a": 5.866, "c": 3.292}, "sites": [["Nb", "4g", 0.1817, 0.6817, 0], ["Co", "2b", 0, 0, 0.5], ["B", "4h", 0.3922, 0.8922, 0.5]], "relaxed_in": "r²SCAN", "starting_structure": "a calculated one from the Alexandria database"}, "values": {"plasma_frequency_eV": 3.68, "rms_fermi_velocity_1e5_m_per_s": 4.39, "resistivity_times_mean_free_path_1e-16_ohm_m2": 17.1, "lowest_plasma_frequency_eV": 3.28, "highest_plasma_frequency_eV": 4.37, "resistivity_times_mean_free_path_along_best_axis_1e-16_ohm_m2": 12.6, "resistivity_times_mean_free_path_along_worst_axis_1e-16_ohm_m2": 20.8, "spin_polarisation_of_current_percent": 3}, "ground_state": {"method": "r²SCAN", "program": "dft", "energy_above_hull_meV_per_atom": 17, "magnetic_order": "ferromagnetic"}, "notes_on_the_results": {"notes": ["The plasma frequency is 3.28 eV in the ab plane and 4.37 along c, with a root mean square of 3.68.", "The resistivity times λ is 20.8 × 10⁻¹⁶ Ω m² in the ab plane and 12.6 along c, with a harmonic mean of 17.1.", "The mean plasma frequency is 2.64 eV for the majority spin and 2.57 eV for the minority spin, which add in squares. In these sums the two spins have 0.15 and 0.16 states per eV and atom, with root-mean-square velocities of 4.54 and 4.25 × 10⁵ m/s. With one relaxation time, the current's spin polarisation is 3%, in favour of the majority spin."]}, "run_times": {"this_property": ["r²SCAN single point with band energies, 5 runs (10 atoms, 720 k-points, spin-polarised): from 9 s (bands at 80 k-points) to 20 s (bands at 180 k-points) on 16 vCPUs, summing to 78 s.", "BoltzTraP2, band interpolation and Boltzmann transport, 3 runs (10 atoms, 10 bands): from 7 s (80 irreducible k-points) to 7 s (441 irreducible k-points) on 4 vCPUs (AMD EPYC), summing to 21 s.", "Together these used 22 vCPU-minutes."]}}